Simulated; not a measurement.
{"formula": "SmBiW2O9", "space_group": "Pnma", "property": "relaxed structure and ground state", "method": {"name": "HSEsol", "program": "our DFT code", "in_general": "The crystal is relaxed with density functional theory in our DFT code, a plane-wave PAW code, using HSEsol, a hybrid of PBEsol with a quarter of exact exchange at short range, with spin. DFT starts from a learned potential's guess (PET-MAD or PET-OMat) where that lies near the starting structure, and from the starting structure too where the guess goes far. A few collinear magnetic orders are tried wherever a moment survives, and the relaxation keeps the starting symmetry unless such an order lowers it. All this is at 0 K, for perfectly ordered crystals, without zero-point energy, spin–orbit coupling, a Hubbard U or long-range dispersion forces. Here r²SCAN relaxes each crystal first and searches its magnetic orders. HSEsol then relaxes it again on a coarser k-mesh, and its energy is corrected to the usual mesh by the change that r²SCAN shows between the two. In HSE06, where we tested it, that leaves an error of about 2 meV per atom in an insulator, and up to 20 in a metal. Where both functionals give a crystal no moments and a gap of over 0.15 eV, and r²SCAN shows that the coarser mesh displaces its structure, that is corrected in the same way.", "caveats": ["Sm's empty 4f level may really lie below the conduction band, and narrow the gap.", "Holding 4f in the core can leave false steps in formation energy against La and Lu, which keep it in the valence. We haven't measured them in HSEsol. A frozen 4f shell overstates the lanthanides' contraction. In our r²SCAN tests against measured cells, insulators' volumes were typically 2% too large with Pr or Nd and 1 to 2% too small with Dy to Tm, against 0.5% too large with Y, La or Lu.", "Spin–orbit coupling, which is left out, may narrow this gap. In our tests on 266 insulators with bismuth, pooled over methods from PBE and r²SCAN to hybrids and G₀W₀, it took 0.45 eV off the gap in the median, and up to 1.7.", "HSEsol keeps HSE06's screening length, which HSE06's authors chose partly by its agreement with 13 solids' measured band gaps, and this crystal may have been among them.", "Our PAW files hold the 4f electrons of Sm in the core, as those of a trivalent ion, so its 4f moments and levels are left out unless a method treats that shell by name."]}, "notes": ["Sm is calculated as trivalent, with its 4f electrons held in the core, so their moment and levels are left out. Its PAW file is pslibrary's, regenerated by Quantum ESPRESSO 7.5's atomic code with an added f projector that was set by agreement with VASP."], "structure": {"cell": {"a": 32.28, "b": 5.628, "c": 3.947}, "sites": [["Sm", "4c", 0.1668, 0.25, 0.2313], ["Bi", "4c", 0.027, 0.25, 0.8014], ["W", "4c", 0.2936, 0.25, 0.2933], ["W", "4c", 0.4221, 0.25, 0.7915], ["O", "4c", 0.2399, 0.25, 0.2237], ["O", "4c", 0.2977, 0.25, 0.742], ["O", "4c", 0.4281, 0.25, 0.2408], ["O", "8d", 0.0283, 0.5229, 0.233], ["O", "8d", 0.1113, 0.5043, 0.2325], ["O", "8d", 0.1791, 0.0242, 0.7278]], "relaxed_in": "HSEsol", "starting_structure": "a measured one from the Crystallography Open Database", "before_relaxation": {"space_group": "Pnma", "cell": {"a": 32.38, "b": 5.664, "c": 3.996}, "sites": [["Sm", "4c", 0.1665, 0.25, 0.236], ["Bi", "4c", 0.0275, 0.25, 0.7956], ["W", "4c", 0.294, 0.25, 0.3001], ["W", "4c", 0.4223, 0.25, 0.7982], ["O", "4c", 0.241, 0.25, 0.225], ["O", "4c", 0.2981, 0.25, 0.74], ["O", "4c", 0.4281, 0.25, 0.238], ["O", "8d", 0.028, 0.5203, 0.2371], ["O", "8d", 0.111, 0.5039, 0.24], ["O", "8d", 0.1787, 0.024, 0.733]]}}, "values": {"volume_Å3_per_atom": 13.79, "density_g_per_cm3": 8.07, "formation_energy_eV_per_atom": -2.367, "band_gap_eV": 4.24, "least_direct_gap_eV": 4.44, "magnetic_order_without_4f_moments": "none"}, "measured": ["Measured at an unlisted temperature: a = 32.380 Å, b = 5.664 Å and c = 3.996 Å (Li et al., Dalton Transactions, 2011; COD 7016237). The relaxed volume is 2.2% smaller. In the measured cell, the relaxed fractional coordinates put every atom within 0.04 Å of its measured place."], "notes_on_the_results": {"notes": ["Relaxed SmBiW₂O₉: space group Pnma, 52 atoms in the primitive cell, 13.79 Å³ per atom, 8.07 g/cm³", "Neighbours: Sm has 7 O at 2.29 to 2.39 Å [2 more O at 3.04 Å]. Bi has 6 O (2 at 2.20, 2 at 2.29 and 2 at 2.72 Å) [2 more O at 3.17 Å]. W1 has 5 O (4 at 1.75 to 1.80 and 1 at 2.18 Å) [WO₅ trigonal bipyramid]. W2 has 6 O (3 at 1.77 to 1.78 and 3 at 2.06 to 2.18 Å) [WO₆ octahedron, uneven bonds, angles 77 to 103°]. O1 and O5 have 1 W at 1.75 to 1.77 Å and 1 Sm at 2.29 to 2.36 Å. O2 and O3 have 2 W (1 at 1.78 and 1 at 2.18 Å) (169 to 172° apart). O4 has 1 W at 2.06 Å and 3 Bi (1 at 2.20, 1 at 2.29 and 1 at 2.72 Å). O6 has 1 W at 1.80 Å and 2 Sm at 2.37 and 2.39 Å. The shortest Bi–W distance is 3.41 Å, Sm–W 3.54 Å, Bi–Bi 3.66 Å, Sm–Sm 3.95 Å and W–W 3.95 Å.", "DFT ends in this structure both from the starting structure and from a learned potential's guess. Those two relaxations were in r²SCAN, from whose result HSEsol went on.", "Formation energy: −2.367 eV per atom, from rhombohedral Sm (space group R-3m), rhombohedral Bi (space group R-3m), bcc W (space group Im-3m) and O₂ molecules.", "Holding 4f in the core can leave false steps in formation energy against La and Lu, which keep it in the valence. We haven't measured them in HSEsol. A frozen 4f shell overstates the lanthanides' contraction. In our r²SCAN tests against measured cells, insulators' volumes were typically 2% too large with Pr or Nd and 1 to 2% too small with Dy to Tm, against 0.5% too large with Y, La or Lu. Sm's empty 4f level may really lie below the conduction band, and narrow the gap.", "Magnetism: no moments. Sm's 4f moment is left out, since its 4f electrons are held in the core.", "r²SCAN had relaxed the crystal to 14.17 Å³ per atom.", "Band gap (HSEsol): 4.24 eV, indirect, from a point near k = (0, 0.32, 0) to Γ. The least direct gap is 4.44 eV, at a point near k = (0, 0.21, 0). Spin–orbit coupling, which is left out, may narrow this gap. In our tests on 266 insulators with bismuth, pooled over methods from PBE and r²SCAN to hybrids and G₀W₀, it took 0.45 eV off the gap in the median, and up to 1.7. On this structure r²SCAN's gap is 3.40 eV, from a point near k = (0.36, 0.35, 0.5) to Γ, and its least direct gap is 3.64 eV. Here k is in the reciprocal axes of the conventional cell."]}, "run_times": {"this_calculation": ["The learned potential PET-OMat, first guess at the structure, which DFT may not use (52 atoms): 18 s on 4 vCPUs (AMD EPYC).", "Our DFT code, r²SCAN single point, 4 runs (52 atoms): from 19 s (20 k-points, spin-polarised) to 26 s (60 k-points) on 16 vCPUs, summing to 93 s.", "Our DFT code, r²SCAN single point (52 atoms, 12 k-points): 21 s on 4 vCPUs (Intel Xeon).", "Our DFT code, r²SCAN relaxation, 2 runs (52 atoms): 25 s (20 k-points, 8 steps) and 30 s (18 k-points, 7 steps) on 16 vCPUs.", "Our DFT code, HSEsol relaxation (52 atoms, 12 k-points, 10 steps): 20 min on 32 vCPUs (AMD EPYC).", "Our DFT code, r²SCAN single point with band energies, 2 runs (52 atoms, 20 k-points): 22 s (bands at 33 k-points) and 32 s (bands at 42 k-points) on 16 vCPUs.", "Our DFT code, HSEsol single point with band energies (52 atoms, 18 k-points, bands at 6 k-points): 10 min on 32 vCPUs (AMD EPYC).", "Together these used 17 vCPU-hours."]}}